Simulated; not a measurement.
{"formula": "KNa2", "space_group": "P6_3/mmc", "property": "orbital make-up of the electronic states", "method": {"name": "r²SCAN, with Löwdin's projections of the states", "program": "our DFT code", "known_error": "In our tests on 61 crystals, our DFT code and VASP agreed within 0.05 eV on a centre and 1 point on a share nine times in ten, but another choice of orbitals often changes a share by 10 to 60% of itself, and typically moves a centre by 0.1 eV, or by 0.3 for an early metal's d and 0.7 for a metal's p."}, "notes": ["Our DFT code projects the states on free atoms' orbitals, made orthogonal by Löwdin's method, and our own script averages over energy, so counts and shares are approximate.", "A shell's centre is the mean energy of the middle 80% of its filled states, over all its element's atoms, and its marks are the means around their 10% and 90% points. Its count includes its share of the bonds, so a formally empty shell has one too.", "Energies are from the Fermi level, and states are counted down to −17 eV. A shell may have gaps between its marks, so its centre is a mean and needn't be a level. Weight in a distant band can pull a mark far out, and the centre too.", "Densities of states are of both spins, and are converged to about 5%, except beside narrow peaks and in dips. Those at the Fermi level are averaged over about 0.1 eV, so beside a steep edge they take in its tail."], "structure": {"cell": {"a": 7.475, "c": 12.242}, "sites": [["K", "4f", "1/3", "2/3", 0.0619], ["Na", "2a", 0, 0, 0], ["Na", "6h", 0.8326, 0.6652, 0.25]], "relaxed_in": "r²SCAN", "starting_structure": "a calculated one from the Materials Project"}, "values": {"filled_shells": {"K 3p": {"electrons_per_atom": 6.0, "centre_eV": -16.03, "lower_mark_eV": -16.1, "upper_mark_eV": -16.0}}, "states_at_the_fermi_level_per_eV_per_atom": 0.56, "mean_states_per_eV_per_atom_in_ranges_from_the_fermi_level": {"−1.5 to 0 eV": 0.44, "−0.3 to 0 eV": 0.52, "0 to 0.3 eV": 0.61, "0 to 1.5 eV": 0.67}}, "ground_state": {"method": "r²SCAN", "program": "our DFT code", "energy_above_hull_meV_per_atom": 0, "magnetic_order": "none"}, "notes_on_the_results": {"notes": ["Within 1.5 eV of the Fermi level the density of states, per eV and atom and averaged over about 0.1 eV, is highest (0.87) at +1.30 eV. Within 1.5 eV of the Fermi level it is lowest (0.26) at the lower end of that range."]}, "run_times": {"this_property": ["Our DFT code, r²SCAN single point with density of states (12 atoms, 108 k-points, 600-point k-mesh for the density of states): 17 s on 16 vCPUs (AMD EPYC)."]}}